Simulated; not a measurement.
{"formula": "Ca2Si5N8", "space_group": "P2_1", "property": "electric field gradients and quadrupole couplings", "method": {"name": "r²SCAN", "program": "dft", "known_error": "In our tests on 74 crystals, 83 quadrupole couplings of various elements lay typically 10% from the measured ones, and within 25% four times in five, though small ones can be far off."}, "notes": ["The gradients are for atoms at rest. Vzz is the tensor's principal value of largest size. A coupling is the size of eQVzz/h, for the isotope's tabulated quadrupole moment Q (Stone, IAEA, INDC(NDS)-0833, 2021). A site's number counts its element's sites in the structure's order.", "The remaining notes are on the crystal's structure and ground state.", "The gap in r²SCAN is typically 20 to 30% too narrow, by our tests."], "structure": {"cell": {"a": 5.67, "b": 9.284, "c": 6.689, "beta": 91.19}, "sites": [["Ca", "2a", 0.2203, 0, 0.3962], ["Ca", "2a", 0.266, 0.3691, 0.3975], ["Si", "2a", 0.0039, 0.6923, 0.1588], ["Si", "2a", 0.2436, 0.4684, 0.9031], ["Si", "2a", 0.2565, 0.6955, 0.5604], ["Si", "2a", 0.2582, 0.9122, 0.9228], ["Si", "2a", 0.4923, 0.1848, 0.8165], ["N", "2a", 0.0075, 0.3562, 0.9729], ["N", "2a", 0.0198, 0.7314, 0.4042], ["N", "2a", 0.1915, 0.5365, 0.6752], ["N", "2a", 0.2491, 0.101, 0.9238], ["N", "2a", 0.2559, 0.5955, 0.0935], ["N", "2a", 0.3013, 0.8524, 0.6915], ["N", "2a", 0.4831, 0.1739, 0.5644], ["N", "2a", 0.4921, 0.8655, 0.0926]], "relaxed_in": "r²SCAN", "starting_structure": "a calculated one from the Open Quantum Materials Database"}, "values": {"sites": {"Ca1": {"Vzz_1e21_V_per_m2": -4.35, "asymmetry": 0.53, "isotope": "43Ca", "quadrupole_coupling_size_MHz": 4.29, "highest_NQR_line_MHz": 0.892}, "Ca2": {"Vzz_1e21_V_per_m2": 3.88, "asymmetry": 0.78, "isotope": "43Ca", "quadrupole_coupling_size_MHz": 3.83, "highest_NQR_line_MHz": 0.768}, "Si1": {"Vzz_1e21_V_per_m2": -2.96, "asymmetry": 0.18}, "Si2": {"Vzz_1e21_V_per_m2": -3.4, "asymmetry": 0.22}, "Si3": {"Vzz_1e21_V_per_m2": -0.83, "asymmetry": 0.64}, "Si4": {"Vzz_1e21_V_per_m2": -3.72, "asymmetry": 0.13}, "Si5": {"Vzz_1e21_V_per_m2": -3.18, "asymmetry": 0.13}, "N1": {"Vzz_1e21_V_per_m2": -3.45, "asymmetry": 0.47, "Vzz_axis": "at 85° to its shortest bond (to Si)", "isotope": "14N", "quadrupole_coupling_size_MHz": 1.71, "highest_NQR_line_MHz": 1.48}, "N2": {"Vzz_1e21_V_per_m2": 1.77, "asymmetry": 0.33, "Vzz_axis": "at 19° to its shortest bond (to Si)", "isotope": "14N", "quadrupole_coupling_size_MHz": 0.873, "highest_NQR_line_MHz": 0.726}, "N3": {"Vzz_1e21_V_per_m2": 1.68, "asymmetry": 0.6, "Vzz_axis": "at 25° to its shortest bond (to Si)", "isotope": "14N", "quadrupole_coupling_size_MHz": 0.831, "highest_NQR_line_MHz": 0.747}, "N4": {"Vzz_1e21_V_per_m2": -3.48, "asymmetry": 0.22, "Vzz_axis": "at 78° to its shortest bond (to Si)", "isotope": "14N", "quadrupole_coupling_size_MHz": 1.72, "highest_NQR_line_MHz": 1.39}, "N5": {"Vzz_1e21_V_per_m2": -3.32, "asymmetry": 0.21, "Vzz_axis": "at 77° to its shortest bond (to Si)", "isotope": "14N", "quadrupole_coupling_size_MHz": 1.64, "highest_NQR_line_MHz": 1.32}, "N6": {"Vzz_1e21_V_per_m2": 1.46, "asymmetry": 0.27, "Vzz_axis": "at 23° to its shortest bond (to Si)", "isotope": "14N", "quadrupole_coupling_size_MHz": 0.721, "highest_NQR_line_MHz": 0.59}, "N7": {"Vzz_1e21_V_per_m2": 2.11, "asymmetry": 0.23, "Vzz_axis": "at 15° to its shortest bond (to Si)", "isotope": "14N", "quadrupole_coupling_size_MHz": 1.04, "highest_NQR_line_MHz": 0.84}, "N8": {"Vzz_1e21_V_per_m2": -3.97, "asymmetry": 0.06, "Vzz_axis": "at 78° to its shortest bond (to Si)", "isotope": "14N", "quadrupole_coupling_size_MHz": 1.96, "highest_NQR_line_MHz": 1.5}}}, "ground_state": {"method": "r²SCAN", "program": "dft", "energy_above_hull_meV_per_atom": 25, "magnetic_order": "none"}, "notes_on_the_results": {"notes": ["By Löwdin's projections, N1's p orbital along the axis of Vzz holds 1.67 electrons, and the two across it 1.47 each on average; N4's p orbital along the axis of Vzz holds 1.67 electrons, and the two across it 1.46 each on average; N8's p orbital along the axis of Vzz holds 1.67 electrons, and the two across it 1.46 each on average. These counts move charge from anions to cations, so they compare only between sites with like neighbours, and to about 0.03 electron. In our tests such counts followed large changes of a gradient, but not always those of about 10%.", "The remaining notes are on the crystal's structure and ground state.", "The crystal lies 25 meV per atom above another structure of this formula, one from the Materials Project in space group Cc."]}, "run_times": {"this_property": ["r²SCAN single point with electric field gradients (30 atoms, 120 k-points): 15 s on 16 vCPUs (AMD EPYC).", "r²SCAN single point (30 atoms, 120 k-points): 24 s on 16 vCPUs (AMD EPYC).", "Together these used 10 vCPU-minutes."]}}